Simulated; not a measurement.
{"step": "Ta(NH2)I3* → Ta(HI)(NH)I2*", "face": "ε-TaN(10-11)", "about": "Part of a network of reactions for the thermal atomic layer deposition of TaN on itself. The slab was cut from the crystal at rev-vdW-DF2's lattice (a = 5.210, c = 2.913 Å), and is 9.2 Å thick, with its lowest 58% of atoms held and N outermost. In rev-vdW-DF2 it had the lowest surface energy of 12 endings with the film's own formula, of 4 low-index faces that aren't polar, each in its smallest cell. In rev-vdW-DF2's tests of this slab with Cl, CO and an adatom, a finer k-mesh than the energies' moved an energy of adsorption by up to 0.02 eV (0.7%), a wider cell (where the site was the same) by 0.006 eV (0.3%), and more held layers by 0.03 eV (1.1%), where the percentages are of those energies' mean size. Vibrations are taken on a rigid slab, so by the reduced mass the stretch of a bond to one of its N, other than H's, can be a quarter or more too low. The film is taken to be this form of the crystal, though it may grow in another, or be amorphous.", "method": "Plane-wave PAW DFT in our DFT code. rev-vdW-DF2 made the structures and vibrations, from starts that learned potentials proposed, and r²SCAN+rVV10, optB88-vdW and RPBE are single points on those structures. optB88-vdW is close kin to rev-vdW-DF2, so their agreement shows little, and RPBE has no dispersion, so it binds large fragments too weakly. A star marks what is adsorbed. Each fragment is alone in its cell on a clean face, where a film that grows is crowded and rough. Energies are electronic, with no zero-point energy unless they say so. The slab is Ta48N48, with its lowest 56 atoms held, in a cell of 1.12 nm² by 27.5 Å, with a dipole correction. Its k-mesh is 2×2 shifted for structures and 3×3 shifted for energies, which are extrapolated from a Gaussian smearing of 0.2 eV. Each energy had a search for lower electronic states. rev-vdW-DF2's also tested for a magnet, and the other methods have spin only where it found one. Wavenumbers are with the slab held still, so by the reduced mass the stretch of a bond to one of its atoms is too low, by up to about half where that atom is much the lighter. Reactants and products are each at their lowest found, and apart, from runs that aren't among those timed here. Atoms count as bonded within 1.22 times the sum of their covalent radii plus 0.1 Å, and hollows of different stacking aren't told apart.", "search": "The learned potential PET-MAD began 36 scans and 80 guesses with the bonds half made, and refined the lowest. Another learned potential climbed from 32 copies of the lowest tops. A second search began from a low pose of Ta(NH2)I3* that DFT had relaxed. DFT tried 3 of the lowest paths, and a lower one may exist. Moves between sites and conformers are taken to be faster than the step. One calculator jumped between all these structures, which is the likely cause of any warning on its trajectory's energy.", "known_errors": ["Against 15 barriers of small molecules on Ru, Rh, Ir and NiAl, derived from measurements (three are those of functionals that match molecular beams, one of them RPBE), the mean absolute error was 0.41 eV (46% of the mean size) in rev-vdW-DF2, 0.50 (55%) in r²SCAN+rVV10, 0.35 (39%) in optB88-vdW and 0.16 (18%) in RPBE. On average rev-vdW-DF2 put the 7 from the gas 0.56 eV (77%) too low, the 5 splittings on the surface 0.29 eV (31%) too low and the 3 recombinations 0.28 eV (22%) too high. In rev-vdW-DF2, 29 differences between them of over 0.2 eV (0.87 on average) were 58% off, and 86% had the right sign. So rev-vdW-DF2 missed our pass mark (0.2 eV and 25%, with differences under 50% off and 85% right in sign). RPBE met it. Trends between faces are barely tested. No measured case had a halogen, a precursor or a large ligand, or was on Mo or a silicide.", "In all 26 whole reactions that were checked against tabulated enthalpies (of metal halides, carbonyls and RuO₄), all four methods put the way from the gaseous precursor to the film too far uphill, by a mean 1.6 to 1.9 eV a molecule (47% to 57% of the mean size). Their spread doesn't show this error, and how it's shared among the steps is unknown.", "A random 162 steps were searched again on PET-MAD alone, about three times as hard and from another seed. In rev-vdW-DF2 its top was over 0.1 eV lower (about 14% of a typical barrier) in 24, and that much higher in 11. Only 10 of the lower ones were converged saddles that lead to the products, and those were at most 0.5 eV lower.", "As a test of the program alone, VASP made r²SCAN+rVV10 single points on the same structures for 1099 steps of smaller fragments without spin. Its barriers differed from our DFT code's by a mean 0.004 eV (0.6% of their mean size), and by at most 0.03."], "outcome": "On the lowest proposed path DFT couldn't converge this step's saddle, so the barrier is only an estimate, which may be too high or too low. The top is no stationary point: DFT relaxed it with its reacting coordinates held where PET-MAD's path was highest, and with springs on any other bond within the adsorbate that was about to part. ", "reaction_energy_eV": {"rev-vdW-DF2": 1.47, "r²SCAN+rVV10": 1.7, "optB88-vdW": 1.58, "RPBE": 1.5, "range": "0.23 eV, 15% of their mean size (0.23 eV without RPBE)", "signs": "agree"}, "in_rev-vdW-DF2": {"apart": {"Ta(NH2)I3*": "Ta to 2 N and 4 Ta; I to 2 Ta; I to 1 Ta (×2); N to 1 Ta", "Ta(HI)(NH)I2*": "Ta to 2 N and 4 Ta; I to 1 Ta; I to 2 Ta; N to 2 Ta"}, "at_the_top": {"bonds_to_the_slab_Å": {"Ta1–N(s)": [2.08, 2.1], "Ta1–Ta(s)": [2.78, 3.06, 3.15, 3.45], "I2–Ta(s)": [2.93], "I4–Ta(s)": [2.86, 3.22], "N5–Ta(s)": [2.03]}, "own_bonds_Å": {"Ta1–I2": 2.92, "Ta1–I3": 3.1, "Ta1–I4": 3.38, "Ta1–N5": 2.1, "I3–H6": 1.78, "N5–H7": 1.03}, "bader_charge_e": -0.38, "bader_charges_e": {"Ta1": 1.7, "I2": -0.52, "I3": -0.21, "I4": -0.5, "N5": -1.36, "H6": 0.15, "H7": 0.37}, "work_function_eV": {"clean": 4.28, "with_it": 4.27}, "d_band_centre_of_the_bonded_atoms_when_clean_eV": 0.89, "largest_move_of_a_slab_atom_Å": 0.28, "wavenumbers_cm-1": "844i 38i 23 34 42 51 69 80 94 105 115 124 180 220 453 528 591 742 879 1195 3319"}}, "run_times": ["a search for a fragment's poses with the learned potential PET-MAD (103 atoms): 1,172 s on 16 vCPUs (Intel Xeon).", "a search for a step's saddles with the learned potential PET-MAD, 2 runs (103 atoms): 3,759 to 5,093 s each on 16 vCPUs (Intel Xeon).", "rev-vdW-DF2 search for a saddle and its ends in our DFT code, with the learned potential PET-MAD choosing the steps, 3 runs (103 atoms): 906 to 2,201 s each on 16 vCPUs (AMD EPYC, Intel Xeon).", "rev-vdW-DF2 relaxation of a slab in our DFT code (96 atoms): 72 s on 16 vCPUs (AMD EPYC).", "rev-vdW-DF2 single point on a slab in our DFT code, with a search for lower electronic states, 3 runs (96 to 103 atoms): 88 to 877 s each on 16 vCPUs (AMD EPYC, Intel Xeon).", "r²SCAN+rVV10 single point on a slab in our DFT code, with a search for lower electronic states, 2 runs (96 to 103 atoms): 280 to 458 s each on 16 vCPUs (AMD EPYC).", "optB88-vdW single point on a slab in our DFT code, with a search for lower electronic states, 2 runs (96 to 103 atoms): 127 to 549 s each on 16 vCPUs (Intel Xeon).", "RPBE single point on a slab in our DFT code, with a search for lower electronic states, 2 runs (96 to 103 atoms): 103 to 232 s each on 16 vCPUs (Intel Xeon).", "searches for saddles and their ends with a learned potential, and not DFT (103 atoms): 39 s on one shared H100.", "rev-vdW-DF2 relaxation of a held top in our DFT code, with the learned potential PET-MAD choosing the steps (103 atoms): 226 s on 16 vCPUs (AMD EPYC).", "rev-vdW-DF2 force constants of an adsorbate by finite differences in our DFT code, 2 runs (103 atoms): 660 to 756 s each on 16 vCPUs (Intel Xeon)."]}